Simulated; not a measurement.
{"title": "the first reaction of F₂ near the Si–H end group's bond of (*Si)₃SiH, on Si(111), with one H on each top Si atom", "sort": "an etchant's first reaction at a bond", "process": "chemical etching, by neutral molecules or atoms in a vacuum, with no ions, light or solvent", "equation": "the surface + F₂(g) → F (on a further H65) + F (on a further Si47), with the surface's Si47–H65 parted, which frees HF", "notation": "A star marks an atom that is bound to the rest of the solid, a dot a dangling bond, and (g) one molecule or atom in the gas.", "surface": "Si(111), with one H on each top Si atom.", "molecules": ["F₂, fluorine"], "method": {"slab": "The slab was cut from the bulk crystal, with 3 bilayers and an H-capped back. The lowest bilayer and its H are held. For this record DFT relaxed all but the 27 held atoms of the slab's 72 (Si₅₄H₁₈), in a periodic cell of 11.53 by 11.53 Å at 120° (1.15 nm²) that is 25 Å high.", "dft": "Plane-wave PAW DFT in our DFT code, with a cutoff of 570 eV (around which the plane waves fade out), a 2×2 mesh of k-points shifted from Γ by 0.5 and 0.5 of a step, Gaussian smearing of 0.01 eV and a dipole correction. Each gas is one molecule in a box, at the same cutoff. Structures were converged on r²SCAN+rVV10's own forces, to 0.03 eV/Å unless a doubt says otherwise, by our optimiser, in which a learned potential only chooses the next point. Each energy is then a single point with a search for lower electronic states, magnetic ones included. The values in HSE06-D3(BJ), rev-vdW-DF2, RPBE and ωB97M-V are such single points on r²SCAN+rVV10's structures, and not those methods' own minima or saddles. RPBE has no dispersion term, so can put a state that dispersion binds, as it does a large adsorbed molecule, far too high. VASP 6.6.1 repeated r²SCAN+rVV10's single points, with its own PAW datasets and a cutoff of 600 eV.", "search": "Paths were searched with the potential PET-MAD (PET-MAD-S 1.6, learned from r²SCAN without spin), with D3(BJ) added. From 3 choices of reacting atoms it relaxed 80 poses with the bonds half made, tried to climb from 16 of them to saddles, and drove the bonds from 10 other starts, and found 10 paths, repeats included. The choices were of these sorts: end on; side on. One of the lowest paths was then tried in DFT. A lower path, or another reaction altogether, may exist. Any barrier between the gas and the path's start wasn't searched for in DFT. Beside those counts, a second search from 40 new starts, with another learned potential, offered DFT no further path. Paths that begin after some other reaction were refused.", "zero_point_terms": "They are harmonic, from the vibrations of 9 atoms at and around the reacting bonds, with all the others held."}, "known_errors": ["Where 17 saddles from the same search were set against experiments, mostly for small molecules on silicon and metals, r²SCAN+rVV10's energy from the gas was off by 0.38 eV on average (70% of their mean size), and too low in 16. Against seven measured activation energies of eliminations from silanes, halodisilanes and germanes in the gas, r²SCAN+rVV10 with zero-point terms was off by 0.18 eV on average (8%), and missed our mark on the changes between like reactions (0.28 eV off, or about 100% of their mean size). On those molecules ωB97M-V (7%) and CCSD(T) (5%) met our marks. The highest step of one atom's removal didn't predict the measured activation energies of eight whole etches of Si and SiO₂, and missed our mark. Three of those, all by halogens or their atoms, had a stage for which no path to a stable product was found, and the other five were off by 0.8 eV on average (about 80%).", "In a random 44 steps with a whole barrier, a harder search from another seed moved that by a mean 0.04 eV (3%), and lowered no highest saddle by over 0.05 eV, but in two it found only a barrier 0.3 or 0.5 eV (5 or 48%) higher. Of eight with a partial or stray path, it lowered one by 1.05 eV (75% of those barriers' mean). Of 11 with no barrier, it gave a saddle in one. ", "Energies are electronic ones, extrapolated to no smearing, with no zero-point, thermal or entropy terms and no spin–orbit coupling. They hold for this slab and coverage, and the slab's size wasn't varied for this case.", "Only this bond was searched, so the etchant may react more easily at another. "], "doubts": ["Some of these results are doubtful; see the notes after them."], "reacting_bonds": {"mechanism_searched": "A search for the cleavage of just this bond found no path from the whole etchant and surface. So this one asked only for one F–F bond's parting beside it, and the equation tells what followed. A further try then did find a path for that cleavage, which has a record of its own.", "how_the_search_began": "side on", "bonds_to_break": ["F73–F74"], "pairs_that_the_search_drew_together": ["Si46–F73", "H64–F74"], "bonds_free_to_break_or_stay": ["Si46–H64"]}, "outcome": "No barrier was found along this path. DFT followed it downhill to the reacted state. It starts 0.06 eV below the reactants apart, with the gas's nearest atom 2.9 Å from one of the surface's.", "values": [{"quantity": "barrier from the path's start to its end", "definition": "No saddle was found, in r²SCAN+rVV10. The other methods didn't test that.", "eV": {"r²SCAN+rVV10": 0.0}}, {"quantity": "reaction energy", "definition": "The energy of the path's end less that of the reactants apart. It's negative where the step releases energy. The product is the minimum in which this path ends, and may not be the lowest.", "eV": {"r²SCAN+rVV10": -6.79, "HSE06-D3(BJ)": -6.78, "rev-vdW-DF2": -6.53, "RPBE": -6.22, "ωB97M-V": -6.83, "r²SCAN+rVV10 in VASP": -6.79}, "agreement": "The slab's 4 methods with dispersion agree on the sign, and span 0.30 eV, or 4% of r²SCAN+rVV10's value. RPBE, without dispersion, has the same sign as r²SCAN+rVV10.", "zero_point_term_to_add_eV": {"r²SCAN+rVV10": 0.09}}], "states": {"about": "All of these are r²SCAN+rVV10's, unless a key names another method. An atom's number is its place in the cell, and a bonded neighbour is any atom within about 1.3 times the sum of the covalent radii, which at a saddle can be a mere contact. Energies count from the surface before the step, with any arriving gas far away. Stiff vibrations are the harmonic ones above 1300 cm⁻¹, of the atoms around the reacting bonds alone. Bader's charges are left out where their basins were doubtful, and on a slab with covalent bonds between like atoms, where their signs can mislead. Löwdin's are on another scale, and are too positive by the electrons that their orbitals miss, as their mean shows. A slab's gap and edges are those of the whole thin slab at its k-points, surface states and underside included, so they aren't the material's own. Those points omit Γ, so they can overstate even the slab's gap, and serve only to compare states. Where a molecule has no bound empty level, its LUMO is a state of its box. The dipole is the whole cell's, and is positive where its positive end is on top.", "in_order": [{"state": "the surface before the step", "is": "a minimum", "lengths_Å": {"Si46–H64": 1.49}, "stiff_vibrations_per_cm": [2145, 2150], "bonded_neighbours_Å": {"Si46": "H64 1.49, Si45 2.34, Si37 2.35, Si43 2.35", "H64": "Si46 1.49"}, "loewdin_charges_e": {"Si46": 0.15, "H64": -0.05, "mean of all atoms": 0.04}, "gap_eV": {"r²SCAN+rVV10": 1.42, "HSE06-D3(BJ)": 1.85}, "band_edges_from_the_vacuum_eV": {"r²SCAN+rVV10": {"highest_filled": -5.04, "lowest_empty": -3.62}, "HSE06-D3(BJ)": {"highest_filled": -5.27, "lowest_empty": -3.43}}, "dipole_e_Å": 0.0}, {"state": "the arriving gas", "is": "a molecule of F₂", "lengths_Å": {"F73–F74": 1.4}, "bonded_neighbours_Å": {"F73": "F74 1.40", "F74": "F73 1.40"}, "loewdin_charges_e": {"F73": 0.02, "F74": 0.02, "mean of all atoms": 0.02}, "homo_lumo_gap_eV": {"r²SCAN+rVV10": 4.73, "HSE06-D3(BJ)": 7.19}}, {"state": "the path's start", "is": "no minimum, but the point from which DFT's free relaxation began, as the potential's search placed it", "energy_eV": -0.06, "lengths_Å": {"F73–F74": 1.43, "Si46–F73": 4.19, "H64–F74": 2.96, "Si46–H64": 1.49}}, {"state": "the path's end", "is": "a minimum", "energy_eV": -6.79, "lengths_Å": {"F73–F74": 4.6, "Si46–F73": 5.41, "H64–F74": 3.83, "Si46–H64": 1.49}, "stiff_vibrations_per_cm": [2158, 3869], "bonded_neighbours_Å": {"Si46": "H64 1.49, Si45 2.35, Si37 2.35, Si43 2.35", "H64": "Si46 1.49", "F73": "H65 0.93", "F74": "Si47 1.62"}, "loewdin_charges_e": {"Si46": 0.16, "H64": -0.04, "F73": -0.46, "F74": -0.48, "mean of all atoms": 0.04}, "gap_eV": {"r²SCAN+rVV10": 1.41, "HSE06-D3(BJ)": 1.84}, "dipole_e_Å": -0.31, "other_bonds_since_the_reactants": "Si47–F74 and H65–F73 formed, and Si47–H65 parted"}]}, "structures": {"about": "Positions in Å of the reacting groups and the atoms that hold them, with the vacuum along +z. The minima and saddles are r²SCAN+rVV10's. The slab is periodic in its plane, so two bonded atoms may be printed a cell apart.", "the path's start": "Si37 5.76 5.55 13.77; Si43 1.92 5.55 13.77; Si45 3.84 2.22 13.77; Si46 3.85 4.43 14.53; Si47 1.92 7.76 14.53; H64 3.85 4.43 16.03; H65 7.69 -2.22 16.03; F73 8.76 -4.26 18.43; F74 4.19 5.09 18.89", "the path's end": "Si37 5.77 5.55 13.77; Si43 1.92 5.54 13.76; Si45 3.84 2.22 13.78; Si46 3.85 4.44 14.54; Si47 1.93 7.76 14.51; H64 3.84 4.44 16.03; H65 3.87 -0.96 17.01; F73 3.81 -0.13 17.44; F74 1.92 7.76 16.12"}, "notes_on_the_results": {"doubts": ["By the path's end, Si47–H65 parted too. The search didn't ask for that, and the energies include it."]}, "run_times": ["search for the step's paths with the learned potential PET-MAD and D3(BJ), 2 runs (74 atoms): 787 to 3,197 s each on 16 vCPUs (AMD EPYC).", "starts for a second search with the learned potential PET-MAD and D3(BJ), 2 runs (74 atoms): 191 to 230 s each on 8 vCPUs (AMD EPYC).", "searches for saddles and their ends with a learned potential, and not DFT, 2 runs (74 atoms): 224 to 275 s each on one shared H100.", "search for the lowest product with the learned potential PET-MAD and D3(BJ) (74 atoms): 77 s on 16 vCPUs (AMD EPYC).", "r²SCAN+rVV10 relaxation in our DFT code, with the learned potential PET-MAD choosing the steps, 8 runs (72 atoms): 23 to 69 s each on 16 vCPUs (AMD EPYC).", "r²SCAN+rVV10 single point in our DFT code, with a search for lower electronic states, 12 runs (72 to 74 atoms): 38 to 334 s each on 16 vCPUs (AMD EPYC, Intel Xeon).", "r²SCAN+rVV10 relaxation of a molecule in our DFT code, with the learned potential PET-MAD choosing the steps, 3 runs (2 atoms): 16 to 25 s each on 8 vCPUs (AMD EPYC, Intel Xeon).", "r²SCAN+rVV10 single point of a molecule in our DFT code, with a search for lower electronic states, 3 runs (2 atoms): 18 to 29 s each on 8 vCPUs (AMD EPYC, Intel Xeon).", "first guesses at the step's saddles with the learned potential PET-MAD and D3(BJ) (74 atoms): 144 s on 16 vCPUs (Intel Xeon).", "relaxations with a learned potential, and not DFT (72 atoms): 13 s on one shared H100.", "checks of the proposed structures with the learned potential PET-MAD and D3(BJ) (74 atoms): 16 s on 8 vCPUs (AMD EPYC).", "rev-vdW-DF2 single point of a molecule in our DFT code, with a search for lower electronic states, 3 runs (2 atoms): 8 to 18 s each on 8 vCPUs (AMD EPYC, Intel Xeon).", "RPBE single point of a molecule in our DFT code, with a search for lower electronic states, 3 runs (2 atoms): 5 to 12 s each on 8 vCPUs (AMD EPYC, Intel Xeon).", "HSE06-D3(BJ) single point of a molecule in our DFT code, with a search for lower electronic states, 3 runs (2 atoms): 14 to 21 s each on 8 vCPUs (AMD EPYC, Intel Xeon).", "ωB97M-V single point of a molecule in our DFT code, with a search for lower electronic states, 3 runs (2 atoms): 33 to 62 s each on 8 vCPUs (AMD EPYC, Intel Xeon).", "rev-vdW-DF2 single point in our DFT code, with a search for lower electronic states, 5 runs (72 to 74 atoms): 31 to 57 s each on 16 vCPUs (AMD EPYC).", "RPBE single point in our DFT code, with a search for lower electronic states, 5 runs (72 to 74 atoms): 23 to 42 s each on 16 vCPUs (AMD EPYC).", "HSE06-D3(BJ) single point in our DFT code, with a search for lower electronic states, 4 runs (72 to 74 atoms): 13 to 21 s each on one H200.", "ωB97M-V single point in our DFT code, with a search for lower electronic states, 4 runs (72 to 74 atoms): 28 to 43 s each on one H200.", "r²SCAN+rVV10 force constants by finite differences in our DFT code, 7 runs (72 to 74 atoms): 234 to 1,318 s each on 16 vCPUs (AMD EPYC, AMD EPYC 9755, Intel Xeon 6975P-C).", "r²SCAN+rVV10 force constants by finite differences in our DFT code, 3 runs (2 atoms): 20 to 50 s each on 8 vCPUs (AMD EPYC, Intel Xeon).", "r²SCAN+rVV10 search for saddles and their ends in our DFT code, with the learned potential PET-MAD choosing the steps (74 atoms): 492 s on 16 vCPUs (AMD EPYC).", "search for open lines to the bond with the learned potential PET-MAD and D3(BJ) (74 atoms): 364 s on 16 vCPUs (Intel Xeon).", "r²SCAN+rVV10 search for a direct attack in our DFT code, with the learned potential PET-MAD choosing the steps, 2 runs (74 atoms): 312 to 525 s each on 16 vCPUs (AMD EPYC).", "HSE06-D3(BJ) single point in our DFT code, with a search for lower electronic states (72 atoms): 23 s on one H100.", "ωB97M-V single point in our DFT code, with a search for lower electronic states (72 atoms): 46 s on one H100.", "rev-vdW-DF2 single points on 2 structures in our DFT code, with a search for lower electronic states (74 atoms): 68 s on 16 vCPUs (AMD EPYC).", "RPBE single points on 2 structures in our DFT code, with a search for lower electronic states (74 atoms): 86 s on 16 vCPUs (AMD EPYC).", "HSE06-D3(BJ) single points on 2 structures in our DFT code, with a search for lower electronic states (74 atoms): 871 s on 16 vCPUs (Intel Xeon).", "ωB97M-V single points on 2 structures in our DFT code, with a search for lower electronic states (74 atoms): 3,059 s on 16 vCPUs (Intel Xeon).", "single points of a molecule or a capped cluster in HSE06-D3(BJ), ωB97M-V, r²SCAN+rVV10, in a triple-zeta basis, in our DFT code, 5 runs (2 to 16 atoms): 4 to 11 s each on 8 vCPUs (AMD EPYC, Intel Xeon).", "CCSD(T) of a molecule or a capped cluster in a triple-zeta basis, with MP2 in a quadruple-zeta one, in our DFT code, 4 runs (2 to 14 atoms): 5 to 55 s each on 8 vCPUs (AMD EPYC, Intel Xeon).", "CCSD(T) of a molecule or a capped cluster in a triple-zeta basis, with MP2 in a quadruple-zeta one, in our DFT code (16 atoms): 88 s on 16 vCPUs (Intel Xeon)."]}